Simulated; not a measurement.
{"formula": "VMo3Ga2C2", "space_group": "P3m1", "property": "relaxed structure and formation energy", "method": {"name": "r²SCAN", "program": "dft", "known_error": "On magnetic metals in our tests, it missed measured formation enthalpies by 0.08 eV per atom and volumes by 2% on average. Its competing phases and elements may have used any of our builds. Put on one zero, their energies agreed within 0.13 meV per atom in nine of ten, but about one magnetic run in fifty ended in another state."}, "notes": ["A learned potential took the relaxation's first steps, and DFT finished it. No distortion of lower symmetry was looked for, except any that an order of spins or orbitals brings, so the crystal may be unstable against one.", "The hull is built from a list of measured and predicted phases of these elements, in the same method. Most of those were relaxed by a learned potential and then loosely by DFT, which in a few left the potential's cell as it was.", "In our tests the cohesive energies of 22 transition metals missed by 0.4 eV per atom on average, and a compound carries its elements' errors in proportion.", "The states at the Fermi level are averaged over about 0.1 eV.", "A label such as Mo1 counts that element's sites, in the structure's order.", "The formation energy is relative to bcc V, bcc Mo, α-Ga and graphite.", "Our list of phases has no other structure of this formula, so none was compared."], "caution": "Some of these results are doubtful; see the notes after them.", "structure": {"cell": {"a": 3.02, "c": 13.03}, "sites": [["V", "1a", 0, 0, 0], ["Mo", "1a", 0, 0, 0.3196], ["Mo", "1b", "1/3", "2/3", 0.5025], ["Mo", "1b", "1/3", "2/3", 0.8284], ["Ga", "1a", 0, 0, 0.665], ["Ga", "1b", "1/3", "2/3", 0.1574], ["C", "1c", "2/3", "1/3", 0.411], ["C", "1c", "2/3", "1/3", 0.9207]], "relaxed_in": "r²SCAN", "before_relaxation": {"source": "a calculated one from the Open Quantum Materials Database", "space_group": "P3m1", "cell": {"a": 3.035, "c": 13.105}, "sites": [["V", "1a", 0, 0, 0], ["Mo", "1a", 0, 0, 0.3214], ["Mo", "1b", "1/3", "2/3", 0.5038], ["Mo", "1b", "1/3", "2/3", 0.8295], ["Ga", "1a", 0, 0, 0.6664], ["Ga", "1b", "1/3", "2/3", 0.1576], ["C", "1c", "2/3", "1/3", 0.4126], ["C", "1c", "2/3", "1/3", 0.9209]]}}, "values": {"formation_energy_eV_per_atom": -0.244, "energy_above_hull_meV_per_atom": 42, "cohesive_energy_eV_per_atom": 5.55, "band_gap_eV": 0.0, "states_at_fermi_level_per_eV_per_atom": 0.53, "unenhanced_sommerfeld_coefficient_mJ_per_K2_per_mol_of_atoms": 1.24, "density_g_per_cm3": 8.1, "volume_Å3_per_atom": 12.86, "magnetic_order": "ferromagnetic", "kind_of_order_is_decided_in_this_method": false, "net_moment_μB_per_formula_unit": 0.49, "dimensions_of_bonding": 3, "is_polar": true, "nearest_neighbours_Å": {"V–C": 2.03, "Mo–C": 2.11, "V–Ga": 2.69, "Mo–Ga": 2.74}, "neighbours": {"V": "3 C at 2.03 Å, 3 Ga at 2.69 Å, 3 Mo at 2.84 Å and 6 V at 3.02 Å", "Mo1 and Mo2": "3 C at 2.11 Å, 3 Ga at 2.74 Å and 9 Mo at 2.95 to 3.02 Å", "Mo3": "3 C at 2.12 Å, 3 Ga at 2.75 Å, 3 V at 2.84 Å and 6 Mo at 3.02 Å", "Ga1": "6 Mo (3 at 2.74 and 3 at 2.75 Å) and 6 Ga at 3.02 Å [anticuboctahedron]", "Ga2": "3 V at 2.69 Å, 3 Mo at 2.74 Å and 6 Ga at 3.02 Å [anticuboctahedron]", "C1": "6 Mo at 2.11 Å [CMo₆ octahedron]", "C2": "3 V at 2.03 Å and 3 Mo at 2.12 Å [CV₃Mo₃ octahedron, angles 86 to 96°]"}, "lowest_mixture_of_other_formulas": [{"formula": "MoGa2", "space_group": "Cmcm", "share_of_atoms": 0.312, "formation_energy_eV_per_atom": -0.184, "structure_is_from": "Alexandria"}, {"formula": "MoC", "space_group": "P-6m2", "share_of_atoms": 0.292, "formation_energy_eV_per_atom": -0.159, "structure_is_from": "the Materials Project"}, {"formula": "V6C5", "space_group": "P3_112", "share_of_atoms": 0.229, "formation_energy_eV_per_atom": -0.662, "structure_is_from": "the Materials Project"}, {"formula": "Mo3Ga", "space_group": "Pm-3n", "share_of_atoms": 0.167, "formation_energy_eV_per_atom": -0.187, "structure_is_from": "the Materials Project"}], "energy_above_that_mixture_meV_per_atom": 42}, "notes_on_the_results": {"notes": ["Another state ties with parallel spins, which are shown by convention.", "Through its 3 C, V shares edges with 3 Mo, and corners with 6 V (V–C–V 96°) and 3 Mo. Through their 3 C, Mo1 and Mo2 each share edges with 3 Mo, and corners with 9 Mo (Mo–C–Mo 91 to 180°). Through its 3 C, Mo3 shares edges with 3 V, and corners with 3 V and 6 Mo (Mo–C–Mo 91°). That count leaves out Ga.", "The magnetic order is undecided, since the lowest states are too close to rank with confidence. DFT often gives a metal weak moments that the real one lacks, so this one's may not be real."]}, "run_times": {"relaxation_and_ground_state": ["The learned potential PET-OMat, first guess at the structure, which DFT may not use (8 atoms): 13 s on 4 vCPUs (AMD EPYC).", "r²SCAN single point, 6 runs (8 atoms): from 10 s (441 k-points, light settings) to 20 s (768 k-points, spin-polarised, light settings) on 4 vCPUs (AMD EPYC), summing to 96 s.", "r²SCAN single point, 4 runs (spin-polarised): from 13 s (8 atoms, 972 k-points) to 23 s (16 atoms, 512 k-points) on 16 vCPUs (AMD EPYC), summing to 68 s.", "r²SCAN relaxation, 4 runs (spin-polarised, 5 steps): from 13 s (8 atoms, 432 k-points) to 30 s (16 atoms, 512 k-points) on 16 vCPUs, summing to 87 s.", "r²SCAN single point, 3 runs (spin-polarised, light settings): from 75 s (16 atoms, 288 k-points) to 4.4 min (32 atoms, 144 k-points) on 16 vCPUs (AMD EPYC), summing to 7.9 min.", "r²SCAN single point with band energies (8 atoms, 1,024 k-points, bands at 259 k-points, spin-polarised): 23 s on 16 vCPUs (AMD EPYC).", "Together these used 3.0 vCPU-hours."]}}